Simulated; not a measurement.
{"formula": "Rb2K2F5", "space_group": "Cmce", "property": "plasma frequency and Fermi velocity", "method": {"name": "r²SCAN", "program": "The DFT code and BoltzTraP2 26.3.1", "known_error": "In our tests on 28 metals, its plasma frequencies missed the measured ones by 13% in the median and were mostly too high, most of all in the magnets Fe and FeSn, at 1.7 and 2.6 times the measured."}, "notes": ["BoltzTraP2 interpolated the bands from 315 irreducible k-points. The sums over the Fermi surface are at 300 K, without spin–orbit coupling. The plasma frequency is Drude's, unscreened. All electrons are taken to have one mean free path λ, which isn't calculated. Correlations that make electrons heavier are left out.", "These are the figures of the magnetic order that is given, and can change much with that order.", "The remaining notes are on the crystal's structure and ground state.", "r²SCAN can give a metal moments that are too large, or that the real one lacks, and can choose the wrong order."], "caution": "The crystal's structure or ground state is in some doubt; see the notes after the results.", "values": {"plasma_frequency_eV": 0.38, "rms_fermi_velocity_1e5_m_per_s": 0.26, "resistivity_times_mean_free_path_1e-16_ohm_m2": 93.8, "lowest_plasma_frequency_eV": 0.25, "highest_plasma_frequency_eV": 0.48, "resistivity_times_mean_free_path_along_best_axis_1e-16_ohm_m2": 64.9, "resistivity_times_mean_free_path_along_worst_axis_1e-16_ohm_m2": 189, "spin_polarisation_of_current_percent": -100}, "structure": {"cell": {"a": 13.905, "b": 7.055, "c": 7.077}, "sites": [["Rb", "8d", 0.1939, 0, 0], ["K", "8f", 0, 0.1633, 0.3367], ["F", "4a", 0, 0, 0], ["F", "16g", 0.1293, 0.1346, 0.6346]], "relaxed_in": "r²SCAN", "starting_structure": "a calculated one from the Alexandria database"}, "ground_state": {"method": "r²SCAN", "program": "dft", "energy_above_hull_meV_per_atom": 55, "magnetic_order": "ferromagnetic", "kind_of_order_is_decided_in_this_method": false}, "notes_on_the_results": {"notes": ["The plasma frequency is 0.48 eV along c, 0.38 along b and 0.25 along a, with a root mean square of 0.38.", "The resistivity times λ is 64.9 × 10⁻¹⁶ Ω m² along c, 88.4 along b and 189 along a, with a harmonic mean of 93.8.", "The mean plasma frequency is 0.00 eV for the majority spin and 0.38 eV for the minority spin, which add in squares. In these sums the two spins have 0.00 and 1.62 states per eV and atom. With one relaxation time, the current's spin polarisation is 100%, in favour of the minority spin.", "The remaining notes are on the crystal's structure and ground state.", "The magnetic order is undecided, since the lowest states are too close to rank with confidence.", "The crystal's carriers and moments are those of holes in its anions' p bands. A functional without exact exchange spreads such holes too far, and so can a hybrid on the same symmetric structure. A real crystal would probably trap them, on single anions or in bonds between two, and not be a magnetic metal."]}, "run_times": {"this_property": ["r²SCAN single point with band energies, 5 runs (18 atoms, 300 k-points, spin-polarised): from 26 s (bands at 115 k-points) to 88 s (bands at 320 k-points) on 16 vCPUs (Intel Xeon), summing to 5.0 min.", "BoltzTraP2, band interpolation and Boltzmann transport, 3 runs (18 atoms, 16 bands): from 4 s (51 irreducible k-points) to 5 s (315 irreducible k-points) on 4 vCPUs (AMD EPYC), summing to 14 s.", "Together these used 80 vCPU-minutes."]}}